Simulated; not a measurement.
{"material": "amorphous Al₈₀Hf₂₀ oxide", "family": "amorphous high-κ oxides", "design": {"base": "Al", "second": "Hf", "second_percent": 20, "third": null, "third_percent": 0, "fourth": null, "fourth_percent": 0, "nitrogen": 0}, "nominal_atomic_percent": {"Al": 30.77, "Hf": 7.69, "O": 61.54}, "method": "One cell of this glass, which learned potentials quenched from the melt and DFT then relaxed. One cell's values scatter about the glass's. Springs kept the hot anions from pairing. So fast a quench leaves more disorder than a real glass has, and the composition may really crystallise or unmix. VASP then calculated the cells in r²SCAN+rVV10 at one k-point, without spin. A cell counts as relaxed if no force is over 0.15 eV/Å. A learned potential proposes how the ions follow a strain or a field, and directions in which it slides are pinned. That can leave one cell's modulus a fifth too high. The moduli are Voigt's averages, an upper bound. Neighbours are counted within 1.32 times the cation's usual distance to its three nearest anions, and their means are over the cations. The mean bond length averages each kind of bond's median. The formation energy is from the elements' crystals and molecules, whose runs had their own cutoff and k-meshes, with no correction. The electrons' responses are plain r²SCAN's. The spectrum is of independent electrons on a finer mesh, with the empty bands raised by HSE06's shift. Tauc's line is fitted where α is 30,000 to 200,000 per cm, and no gap is given where it ends well below the cells' lowest transitions. The index is at 633 nm, from ε∞ in a finite field, with that spectrum's dispersion.", "check_against_measurements": {"summary": "Against measurements on dense films and bulk glasses of oxides and oxynitrides, this method's mean error, and its root-mean-square error in a change, were: density 1% low and 5% (45 cases); Young's modulus 18% low and 21% (29 cases); index 1% high and 3% (34 cases); dielectric constant κ 3% low and 37% (76 cases); Tauc gap 13% low and 23% (31 cases, and 1 with no value). Over amorphous materials of all sorts, they were 1% high and 2% for 50 bond lengths, and 1% high and 13% for 53 coordination numbers. No formation energy or thermal conductivity was compared.", "properties": {"density": {"bar": "met", "least_change_taken_as_resolved": "12%"}, "Young's modulus": {"bar": "missed, with an error in a change of 21% (23% among films), against a bar of 11% and 64% for predicting no change", "least_change_taken_as_resolved": "26%"}, "refractive index": {"bar": "missed, with an error in a change of 4.1% among films, against a bar of 3.5% and 19% for predicting no change", "least_change_taken_as_resolved": "7%"}, "dielectric constant κ": {"bar": "missed, with an error in a change of 37% (45% among films), against a bar of 15% and 90% for predicting no change", "least_change_taken_as_resolved": "57%"}, "Tauc gap": {"bar": "missed, with an error in a change of 23%, against a bar of 9% and 39% for predicting no change", "least_change_taken_as_resolved": "26%"}, "mean bond length": {"bar": "missed, with an error in a change of 2.7% among films, against a bar of 2% and 22% for predicting no change", "least_change_taken_as_resolved": "4%"}, "mean coordination number": {"bar": "missed, with an error in a change of 13% (15% among films), against a bar of 10% and 69% for predicting no change", "least_change_taken_as_resolved": "17%"}}}, "atoms_in_the_cell": {"Al": 30, "Hf": 8, "O": 61}, "density_g_per_cm3": 4.759, "youngs_modulus_gpa": 140.04, "mean_coordination": 4.868, "mean_bond_length_angstrom": 1.869, "formation_energy_ev_per_atom": -3.327, "bulk_modulus_gpa": 124.85, "shear_modulus_gpa": 53.326, "failures": [], "structure_from_the_learned_potential": {"cubic_cell_side_angstrom": 10.394, "positions_angstrom": {"Al": [[5.853, 4.12, 9.116], [0.236, 3.448, 3.771], [3.625, 6.567, 2.729], [1.037, 5.624, 9.774], [7.482, 8.715, 0.256], [0.814, 0.251, 7.632], [4.507, 7.372, 5.276], [6.516, 5.353, 3.572], [9.492, 6.734, 4.407], [5.125, 1.623, 7.843], [0.992, 0.517, 4.847], [7.652, 9.393, 4.797], [2.419, 3.322, 8.451], [0.263, 7.471, 7.372], [0.477, 5.735, 2.31], [0.04, 2.732, 6.644], [9.991, 9.099, 2.556], [3.171, 2.245, 3.585], [3.07, 0.772, 9.856], [5.764, 4.71, 6.421], [1.861, 8.413, 5.024], [7.859, 2.985, 5.189], [3.332, 6.339, 7.912], [2.052, 3.249, 1.044], [8.263, 6.69, 1.651], [4.996, 3.869, 1.526], [8.574, 4.907, 7.952], [8.934, 4.092, 0.11], [5.441, 0.657, 4.91], [10.331, 1.243, 0.206]], "Hf": [[7.397, 7.646, 7.087], [8.374, 1.294, 2.418], [4.603, 9.603, 2.465], [2.56, 4.812, 5.365], [8.269, 0.025, 8.302], [5.96, 0.885, 0.118], [3.735, 9.361, 7.502], [4.907, 7.061, 0.123]], "O": [[0.9, 9.478, 3.861], [2.316, 5.836, 3.635], [5.503, 8.162, 6.495], [5.103, 6.428, 3.819], [3.459, 8.324, 4.091], [1.495, 6.729, 8.459], [1.283, 2.235, 7.734], [10.074, 0.263, 1.627], [3.504, 3.032, 2.033], [4.001, 7.806, 8.836], [8.817, 8.333, 1.289], [5.844, 9.133, 0.836], [4.382, 5.747, 6.172], [3.766, 7.945, 1.611], [7.602, 9.809, 6.517], [6.77, 1.377, 8.547], [8.684, 9.997, 3.536], [10.227, 1.054, 6.091], [2.969, 7.651, 6.451], [8.296, 7.782, 5.276], [10.284, 7.379, 2.952], [2.208, 10.136, 8.684], [6.917, 5.667, 7.337], [6.002, 9.522, 4.103], [4.674, 0.59, 6.489], [7.814, 6.452, 3.297], [4.723, 0.048, 8.994], [7.525, 8.579, 8.862], [10.031, 4.597, 9.153], [3.974, 0.483, 0.99], [4.711, 5.486, 9.11], [2.129, 4.185, 9.958], [7.59, 4.311, 9.376], [5.53, 2.996, 0.074], [8.811, 3.487, 6.716], [6.789, 4.395, 5.045], [1.344, 6.322, 0.914], [1.993, 10.006, 6.105], [9.179, 6.535, 7.558], [9.97, 0.904, 8.925], [9.268, 5.356, 1.236], [6.876, 1.598, 4.975], [9.146, 2.481, 0.792], [0.902, 3.875, 2.175], [6.423, 4.093, 2.42], [4.088, 0.788, 3.766], [1.656, 1.682, 0.274], [3.668, 2.171, 8.813], [1.442, 1.878, 3.814], [0.568, 7.242, 5.598], [5.536, 3.365, 7.494], [4.327, 5.529, 1.389], [9.037, 2.614, 3.859], [2.582, 4.715, 7.418], [6.46, 1.096, 2.07], [10.027, 5.133, 3.89], [6.888, 6.884, 0.483], [0.89, 3.705, 5.465], [7.855, 0.098, 0.035], [10.154, 9.139, 7.665], [3.685, 3.378, 4.805]]}}, "structure_relaxed_by_dft": {"cubic_cell_side_angstrom": 10.389, "positions_angstrom": {"Al": [[5.849, 4.124, 9.11], [0.232, 3.442, 3.77], [3.622, 6.582, 2.726], [1.038, 5.624, 9.779], [7.48, 8.708, 0.248], [0.813, 0.26, 7.635], [4.503, 7.369, 5.272], [6.509, 5.35, 3.561], [9.488, 6.727, 4.409], [5.117, 1.625, 7.834], [0.986, 0.515, 4.843], [7.651, 9.379, 4.802], [2.421, 3.318, 8.451], [0.263, 7.471, 7.374], [0.508, 5.734, 2.329], [0.042, 2.732, 6.645], [9.987, 9.099, 2.555], [3.171, 2.245, 3.582], [3.06, 0.763, 9.849], [5.758, 4.711, 6.416], [1.859, 8.406, 5.017], [7.855, 2.996, 5.177], [3.329, 6.341, 7.915], [2.05, 3.243, 1.044], [8.279, 6.696, 1.648], [4.991, 3.868, 1.526], [8.571, 4.905, 7.949], [8.929, 4.093, 0.112], [5.437, 0.661, 4.904], [10.319, 1.246, 0.218]], "Hf": [[7.398, 7.642, 7.09], [8.35, 1.287, 2.418], [4.629, 9.616, 2.455], [2.558, 4.82, 5.365], [8.275, 0.029, 8.303], [5.947, 0.885, 0.102], [3.728, 9.358, 7.488], [4.908, 7.075, 0.125]], "O": [[0.901, 9.472, 3.855], [2.304, 5.835, 3.618], [5.504, 8.155, 6.49], [5.098, 6.422, 3.818], [3.456, 8.313, 4.091], [1.49, 6.723, 8.457], [1.291, 2.227, 7.725], [10.067, 0.271, 1.638], [3.503, 3.029, 2.028], [3.997, 7.81, 8.832], [8.817, 8.341, 1.284], [5.84, 9.116, 0.81], [4.377, 5.746, 6.167], [3.779, 7.958, 1.614], [7.61, 9.8, 6.517], [6.76, 1.375, 8.535], [8.671, 9.986, 3.534], [10.221, 1.053, 6.093], [2.96, 7.644, 6.45], [8.289, 7.768, 5.274], [10.268, 7.373, 2.948], [2.202, 10.129, 8.676], [6.911, 5.66, 7.341], [6.003, 9.516, 4.112], [4.664, 0.591, 6.477], [7.806, 6.449, 3.287], [4.722, 0.039, 8.978], [7.53, 8.574, 8.858], [10.028, 4.595, 9.149], [3.971, 0.48, 0.977], [4.7, 5.484, 9.108], [2.127, 4.18, 9.958], [7.587, 4.3, 9.368], [5.526, 2.999, 0.073], [8.808, 3.492, 6.706], [6.789, 4.405, 5.042], [1.366, 6.318, 0.923], [1.989, 10.002, 6.099], [9.173, 6.533, 7.554], [9.97, 0.913, 8.929], [9.282, 5.359, 1.233], [6.865, 1.611, 4.966], [9.127, 2.481, 0.799], [0.906, 3.871, 2.18], [6.417, 4.062, 2.434], [4.091, 0.791, 3.758], [1.652, 1.677, 0.278], [3.667, 2.164, 8.814], [1.444, 1.877, 3.816], [0.563, 7.243, 5.596], [5.522, 3.368, 7.489], [4.346, 5.536, 1.394], [9.034, 2.606, 3.858], [2.585, 4.709, 7.415], [6.429, 1.043, 2.075], [10.021, 5.127, 3.898], [6.895, 6.873, 0.485], [0.896, 3.701, 5.465], [7.851, 0.103, 0.032], [10.146, 9.139, 7.671], [3.683, 3.382, 4.798]]}}, "run_times": ["melt and quench on the learned potential PET-MAD-S 1.6 (with VASP's single points, to correct its pressure), 6 runs (96 to 99 atoms): 2,692 to 5,822 s each on 4 vCPUs (AMD EPYC, Intel Xeon).", "r²SCAN+rVV10 relaxation in VASP, 6 runs (96 to 99 atoms): 263 to 454 s each on 16 vCPUs (AMD EPYC).", "r²SCAN response to a field in VASP, 4 runs (96 to 99 atoms): 753 to 1,265 s each on 16 vCPUs (AMD EPYC).", "r²SCAN+rVV10 force constants in VASP, 4 runs (96 to 99 atoms): 501 to 796 s each on 16 vCPUs (AMD EPYC).", "r²SCAN+rVV10 elastic constants in VASP, 6 runs (96 to 99 atoms): 636 to 995 s each on 16 vCPUs (AMD EPYC, Intel Xeon).", "HSE06 levels in VASP, 4 runs (96 to 99 atoms): 103 to 195 s each on 16 vCPUs (AMD EPYC, Intel Xeon).", "r²SCAN optical spectrum in VASP, 4 runs (96 to 99 atoms): 310 to 921 s each on 16 vCPUs (AMD EPYC, Intel Xeon)."]}